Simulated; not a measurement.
{"formula": "BiInTeO6", "space_group": "P-31c", "property": "phonon spectrum", "method": {"name": "harmonic phonons by finite displacements in r²SCAN", "program": "The DFT code for the forces and phonopy 4.13 for the interpolation, with our own scripts for the force constants and sums", "known_error": "In our tests of r²SCAN on insulators without moments, the highest optical frequency at Γ, without any longitudinal shift, was typically 1.3% from the measured one (91 crystals) and the entropy at 298 K 1.2% (62), with nine in ten within about 6 and 4%, but one soft polar mode was 30% too low."}, "notes": ["The force constants are from frozen waves at 4 distinct wavevectors, on a superlattice that is at least 10 Å across.", "The LO–TO splitting is from Born charges and ε∞ found by perturbation theory with r²SCAN.", "The sums over the modes are given whether or not the crystal survives to each temperature, and leave out anharmonicity and thermal expansion.", "An instability between the calculated wavevectors could be missed, as could a weak one to a uniform strain.", "The Debye temperature is that of a Debye spectrum with the same mean frequency, and can lie far from the usual one, which rests on the sound waves.", "The dispersion's lines are in the reciprocal axes of the conventional cell, and run from Γ up to the wave that doubles the primitive cell. A point with * is interpolated, which is least sure for the lowest branches, and can make a real mode imaginary. At ζ = 0 the longitudinal modes have their shift for that direction.", "The vibrations are calculated without spin–orbit coupling, which can shift them with such heavy atoms.", "The remaining notes are on the crystal's structure and ground state.", "With spin–orbit coupling a gap in r²SCAN is usually too narrow, so it needn't be nearer the real one than the gap without."], "values": {"has_imaginary_modes": false, "highest_frequency_cm-1": 689, "optical_frequencies_at_gamma_cm-1": [77, 77, 94, 94, 96, 96, 97, 100, 111, 128, 138, 171, 171, 207, 207, 223, 253, 253, 271, 271, 296, 303, 304, 304, 319, 319, 344, 374, 374, 418, 419, 419, 489, 489, 501, 504, 504, 511, 511, 552, 556, 572, 572, 574, 588, 588, 630, 630, 675, 682, 689], "frequencies_at_zone_boundary_cm-1": {"M": [33, 59, 73, 76, 76, 76, 86, 92, 103, 104, 107, 116, 160, 165, 174, 185, 195, 197, 206, 223, 242, 254, 255, 258, 296, 302, 315, 323, 346, 351, 392, 403, 425, 440, 443, 452, 486, 488, 493, 511, 519, 532, 563, 573, 580, 592, 595, 595, 597, 606, 665, 677, 678, 685], "A": [49, 49, 49, 49, 72, 72, 100, 100, 100, 100, 111, 111, 149, 149, 189, 189, 189, 189, 262, 262, 262, 262, 262, 262, 312, 312, 312, 312, 333, 333, 396, 396, 396, 396, 498, 498, 498, 498, 506, 506, 531, 531, 531, 531, 554, 554, 617, 617, 617, 617, 677, 677, 687, 687], "L": [61, 61, 75, 75, 79, 79, 82, 82, 106, 106, 111, 111, 165, 165, 176, 176, 196, 196, 232, 232, 244, 244, 258, 258, 294, 294, 321, 321, 349, 349, 415, 415, 427, 427, 439, 439, 487, 487, 501, 501, 538, 538, 558, 558, 579, 579, 581, 581, 619, 619, 669, 669, 682, 682]}, "dispersion_cm-1": {"(ζ, 0, 0)": {"ζ = 0": [0, 0, 0, 77, 77, 94, 94, 96, 97, 100, 111, 128, 132, 138, 171, 173, 207, 207, 223, 253, 271, 271, 274, 295, 303, 304, 305, 319, 319, 344, 374, 418, 419, 419, 423, 489, 501, 504, 504, 510, 511, 551, 552, 556, 572, 572, 574, 588, 630, 630, 675, 683, 687, 689], "ζ = 1/4*": [39, 51, 62, 78, 81, 91, 94, 96, 99, 105, 113, 119, 127, 134, 179, 182, 183, 205, 241, 246, 255, 263, 264, 272, 293, 310, 321, 321, 332, 337, 393, 402, 421, 428, 432, 466, 491, 493, 499, 514, 532, 536, 550, 559, 569, 573, 575, 600, 621, 623, 677, 679, 683, 686], "ζ = 1/2": [33, 59, 73, 76, 76, 76, 86, 92, 103, 104, 107, 116, 160, 165, 174, 185, 195, 197, 206, 223, 242, 254, 255, 258, 296, 302, 315, 323, 346, 351, 392, 403, 425, 440, 443, 452, 486, 488, 493, 511, 519, 532, 563, 573, 580, 592, 595, 595, 597, 606, 665, 677, 678, 685]}, "(ζ, ζ, 0)": {"ζ = 0": [0, 0, 0, 77, 77, 94, 94, 96, 97, 100, 111, 128, 132, 138, 171, 173, 207, 207, 223, 253, 271, 271, 274, 295, 303, 304, 305, 319, 319, 344, 374, 418, 419, 419, 423, 489, 501, 504, 504, 510, 511, 551, 552, 556, 572, 572, 574, 588, 630, 630, 675, 683, 687, 689], "ζ = 1/3*": [59, 59, 76, 79, 79, 80, 97, 97, 99, 103, 111, 111, 167, 167, 181, 182, 186, 186, 231, 231, 235, 243, 243, 266, 297, 297, 315, 315, 347, 359, 408, 416, 416, 440, 440, 445, 475, 496, 498, 498, 539, 543, 543, 544, 577, 577, 590, 590, 622, 622, 664, 664, 685, 685], "ζ = 1/2": [33, 59, 73, 76, 76, 76, 86, 92, 103, 104, 107, 116, 160, 165, 174, 185, 195, 197, 206, 223, 242, 254, 255, 258, 296, 302, 315, 323, 346, 351, 392, 403, 425, 440, 443, 452, 486, 488, 493, 511, 519, 532, 563, 573, 580, 592, 595, 595, 597, 606, 665, 677, 678, 685]}, "(0, 0, ζ)": {"ζ = 0": [0, 0, 0, 77, 77, 94, 94, 96, 96, 100, 109, 128, 138, 144, 171, 171, 207, 207, 250, 253, 253, 271, 271, 295, 303, 304, 304, 319, 319, 344, 374, 374, 419, 419, 489, 489, 501, 504, 504, 511, 511, 511, 552, 556, 572, 572, 588, 588, 630, 630, 675, 682, 683, 689], "ζ = 1/4*": [26, 26, 38, 67, 67, 95, 97, 97, 99, 99, 110, 116, 146, 146, 177, 177, 202, 202, 253, 256, 256, 268, 268, 278, 307, 307, 317, 317, 319, 341, 381, 381, 412, 412, 493, 493, 502, 502, 503, 510, 516, 516, 553, 554, 554, 555, 602, 602, 627, 627, 675, 679, 685, 688], "ζ = 1/2": [49, 49, 49, 49, 72, 72, 100, 100, 100, 100, 111, 111, 149, 149, 189, 189, 189, 189, 262, 262, 262, 262, 262, 262, 312, 312, 312, 312, 333, 333, 396, 396, 396, 396, 498, 498, 498, 498, 506, 506, 531, 531, 531, 531, 554, 554, 617, 617, 617, 617, 677, 677, 687, 687]}}, "density_of_states": {"bin_width_cm-1": 40, "percent_of_modes": [0, 8, 14, 3, 7, 4, 8, 6, 5, 1, 7, 3, 7, 6, 9, 4, 4, 4]}, "mean_frequency_cm-1": 342, "mean_frequency_by_element_cm-1": {"Bi": 90, "In": 175, "Te": 252, "O": 427}, "debye_temperature_of_the_mean_frequency_K": 657, "widest_gap_cm-1": 14, "branch_groups": [{"branches": 30, "range_cm-1": [0, 360], "kinetic_energy_percent": {"O": 46, "Bi": 20, "In": 19, "Te": 15}}, {"branches": 20, "range_cm-1": [374, 632], "kinetic_energy_percent": {"O": 92}}, {"branches": 4, "range_cm-1": [638, 689], "kinetic_energy_percent": {"O": 95}}], "zero_point_energy_meV_per_atom": 63.7, "vibrational_free_energy_meV_per_atom": {"50 K": 63, "100 K": 61, "200 K": 50, "298 K": 32, "600 K": -62, "1000 K": -241}, "vibrational_entropy_J_per_K_mol_atoms": {"50 K": 2.2, "100 K": 6.4, "200 K": 14.6, "298 K": 21.6, "600 K": 36.7, "1000 K": 48.9}, "isochoric_heat_capacity_J_per_K_mol_atoms": {"50 K": 4.1, "100 K": 8.6, "200 K": 15.4, "298 K": 19.3, "600 K": 23.2, "1000 K": 24.3}, "isochoric_specific_heat_at_298_K_J_per_g_K": 0.317, "mean_on_site_force_constant_N_per_m": {"Bi": 135, "In": 287, "Te": 696, "O": 200}, "rms_displacement_along_one_axis_at_298_K_Å": {"Bi": 0.08, "In": 0.077, "Te": 0.061, "O": 0.089}, "rms_displacement_along_one_axis_at_0_K_Å": {"Bi": 0.032, "In": 0.035, "Te": 0.029, "O": 0.057}, "rms_displacement_by_axis_at_298_K_Å": {"Bi": {"c": 0.076, "perpendicular to c": 0.082}, "In": {"c": 0.097, "perpendicular to c": 0.064}, "Te": {"c": 0.068, "perpendicular to c": 0.057}, "O": {"c": 0.094, "perpendicular to c": 0.086}}}, "structure": {"cell": {"a": 5.42, "c": 9.764}, "sites": [["Bi", "2b", 0, 0, 0], ["In", "2c", "1/3", "2/3", 0.25], ["Te", "2d", "2/3", "1/3", 0.25], ["O", "12i", 0.0312, 0.378, 0.6386]], "relaxed_in": "r²SCAN", "starting_structure": "a calculated one from the Alexandria database"}, "ground_state": {"method": "r²SCAN", "program": "dft", "energy_above_hull_meV_per_atom": 22, "magnetic_order": "none"}, "notes_on_the_results": {"notes": ["The optical frequencies at Γ are without the shift of the longitudinal modes, which takes none above the highest.", "The zone's boundary is listed only where a wave doubles the cell. The softest mode there has 48% of its kinetic energy on Bi, 36% on In and 11% on O. In moves furthest.", "The remaining notes are on the crystal's structure and ground state.", "Without spin–orbit coupling, a wide gap in r²SCAN of an oxide of Bi is typically within about 10% of the measured edge of absorption."]}, "run_times": {"this_property": ["r²SCAN single point (18 atoms, 96 k-points): 19 s on 4 vCPUs (AMD EPYC).", "r²SCAN single point, 47 runs: from 10 s (18 atoms, 96 k-points) to 34 s (36 atoms, 48 k-points) on 16 vCPUs (AMD EPYC), summing to 18 min.", "r²SCAN DFPT permittivity and Born charges with their ground state (18 atoms, 75 k-points, further k-points of its own for the field's response): 25 s on 16 vCPUs (AMD EPYC).", "phonopy, phonon spectrum and thermal properties from given force constants (18 atoms): 6 s on 4 vCPUs (AMD EPYC).", "phonopy, phonon density of states from given force constants (18 atoms): 3 s on 4 vCPUs (AMD EPYC).", "phonopy, phonon dispersion from given force constants (18 atoms): 2 s on 4 vCPUs (AMD EPYC).", "Together these used 5.0 vCPU-hours."]}}